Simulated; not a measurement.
{"formula": "Ba4RhAu2", "space_group": "C2/m", "property": "orbital make-up of the electronic states", "method": {"name": "r²SCAN, with Löwdin's projections of the states", "program": "our DFT code", "known_error": "In our tests on 61 crystals, our DFT code and VASP agreed within 0.05 eV on a centre and 1 point on a share nine times in ten, but another choice of orbitals often changes a share by 10 to 60% of itself, and typically moves a centre by 0.1 eV, or by 0.3 for an early metal's d and 0.7 for a metal's p."}, "notes": ["Our DFT code projects the states on free atoms' orbitals, made orthogonal by Löwdin's method, and our own script averages over energy, so counts and shares are approximate.", "The values leave out spin–orbit coupling."], "caution": "Some of these results are doubtful; see the notes after them.", "structure": {"cell": {"a": 16.751, "b": 4.65, "c": 7.853, "beta": 116.53}, "sites": [["Ba", "4i", 0.1214, 0, 0.8043], ["Ba", "4i", 0.3838, 0, 0.7294], ["Rh", "2a", 0, 0, 0], ["Au", "4i", 0.2548, 0, 0.2557]], "relaxed_in": "r²SCAN", "starting_structure": "a calculated one from the Alexandria database"}, "values": {"filled_shells": null, "shares_at_the_fermi_level_percent": null}, "ground_state": {"method": "r²SCAN", "program": "our DFT code", "energy_above_hull_meV_per_atom": 58, "magnetic_order": "ferromagnetic", "kind_of_order_is_decided_in_this_method": false}, "notes_on_the_results": {"notes": ["A run for this analysis departs from the ground state's: a moment differs by 0.28 μB. So one of the two isn't converged, or they are in different states. For that reason its figures, which follow, don't count as the crystal's values. Filled states per atom, of the shells that this analysis covers, with their centre, and in brackets their mean energies around the 10% and the 90% mark: Ba 5p, 6.0 electrons at −14.09 eV (−14.36 to −13.83); Rh 4d, 9.1 electrons at −1.54 eV (−1.80 to −1.27); Au 5d, 9.9 electrons at −4.69 eV (−4.82 to −4.56). Energies are from the Fermi level, and states are counted down to −12 eV, or −17 for Ba 5p. A shell may have gaps between its marks, and a little weight in a distant band can pull either one far out.", "A run for this analysis departs from the ground state's: a moment differs by 0.28 μB. So one of the two isn't converged, or they are in different states. For that reason its figures, which follow, don't count as the crystal's values. States at the Fermi level, per eV and per atom of each element: Ba 5d 0.772, Rh 4d 0.149 and Au 5d 0.039. So the states there are 61% Ba 5d, 3% Rh 4d, 2% Au 5d and 35% in other orbitals. The d shell of Ba is wide enough to take in part of its neighbours' states, so its share can be too high. All the states, of both spins, per eV and atom: 0.726 at the Fermi level. Below it they average 0.626 over 0.3 eV and 0.790 over 1.5 eV, and above it 0.639 and 1.041. Within 1.5 eV of the Fermi level, and averaged over about 0.1 eV, that density is highest (2.95) at the lower end of that range. It is lowest (0.20) at −0.90 eV.", "The remaining notes are on the crystal's structure and ground state.", "The magnetic order is undecided, since no order with opposed spins was tried. DFT often gives a metal weak moments that the real one lacks, so this one's may not be real."]}, "run_times": {"this_property": ["Our DFT code, r²SCAN single point with density of states, 4 runs (7 atoms, 2,250-point k-mesh for the density of states, spin-polarised): from 2.9 min (320 k-points) to 5.5 min (1,152 k-points) on 16 vCPUs (AMD EPYC), summing to 17 min.", "Of these, the runs added for the analysis of the shells (methods run: r²SCAN) used 2.5 vCPU-hours.", "Of these, the runs added for the analysis of the Fermi level (methods run: r²SCAN) used 2.1 vCPU-hours.", "A calculation may also rest on runs that weren't added for it."]}}